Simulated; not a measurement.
{"formula": "CoSb3", "space_group": "Im-3", "property": "relaxed structure and ground state", "method": {"name": "OFR2", "program": "VASP 6.6.1", "in_general": "The crystal is relaxed with density functional theory in VASP, a plane-wave PAW code, using OFR2, a meta-GGA functional that takes the density's Laplacian in place of the orbitals' kinetic energy, with spin. DFT starts from a learned potential's guess (PET-MAD or PET-OMat) where that lies near the starting structure, and from the starting structure too where the guess goes far. A few collinear magnetic orders are tried wherever a moment survives, and the relaxation keeps the starting symmetry unless such an order lowers it. All this is at 0 K, for perfectly ordered crystals, without zero-point energy, spin–orbit coupling, a Hubbard U or long-range dispersion forces. VASP gives the energies, forces and stresses, and our own optimiser moves the atoms and the cell, with the stress corrected for the finite cutoff. In our tests 14 of 17 magnets with up to four atoms gave a result, for 4 to 38 core-hours each, and most larger ones hadn't after three hours on 16 CPUs.", "caveats": ["In our tests this functional took one or more elements, which it isn't run on, to energies that seem too low by over 0.1 eV per atom. A compound could do the same."]}, "values": {"volume_Å3_per_atom": 22.76, "density_g_per_cm3": 7.74, "formation_energy_eV_per_atom": -0.213, "band_gap_eV": 0.37, "least_direct_gap_eV": 0.37, "magnetic_order": "none"}, "structure": {"cell": {"a": 8.997}, "sites": [["Co", "8c", 0.25, 0.25, 0.25], ["Sb", "24g", 0, 0.1587, 0.3339]], "relaxed_in": "OFR2", "starting_structure": "a measured one from the Crystallography Open Database", "before_relaxation": {"space_group": "Im-3", "cell": {"a": 9.035}, "sites": [["Co", "8c", 0.25, 0.25, 0.25], ["Sb", "24g", 0, 0.1602, 0.3351]]}}, "measured": ["Measured at an unlisted temperature: a = 9.035 Å (Acta Chemica Scandinavica A 28, 99, 1974; COD 9015513). The relaxed volume is 1.3% smaller. In the measured cell, the relaxed fractional coordinates put every atom within 0.02 Å of its measured place."], "notes_on_the_results": {"notes": ["Relaxed CoSb₃: space group Im-3, 16 atoms in the primitive cell, 22.76 Å³ per atom, 7.74 g/cm³", "Neighbours: Co has 6 Sb at 2.51 Å [octahedron, angles 86 to 94°]. Sb has 2 Co at 2.51 Å (127° apart) and 2 Sb at 2.86 and 2.99 Å.", "Formation energy: −0.213 eV per atom, from ferromagnetic hcp Co (space group P6_3/mmc) and rhombohedral Sb (space group R-3m).", "Magnetism: no moments survive from a start with parallel spins.", "Band gap (OFR2): 0.37 eV, direct, at Γ."]}, "run_times": {"this_calculation": ["VASP, OFR2 single point, 3 runs (16 atoms, 3×3×3 k-mesh, light settings): from 6.2 min to 8.1 min (spin-polarised) on 4 vCPUs, summing to 22 min.", "VASP, OFR2 single point (16 atoms, 4×4×4 k-mesh): 3.5 min on 16 vCPUs (AMD EPYC).", "The learned potential PET-OMat, finite-difference Hessian to precondition DFT's relaxation (16 atoms): 12 s on 4 vCPUs (AMD EPYC).", "VASP, OFR2 relaxation (16 atoms, 3×3×3 k-mesh, 3 steps): 4.0 min on 16 vCPUs (Intel Xeon).", "VASP, OFR2 single point with band energies (16 atoms, 4×4×4 k-mesh, bands at 56 k-points): 22 min on 16 vCPUs (AMD EPYC).", "Together these used 9.2 vCPU-hours."]}}